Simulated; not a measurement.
{"formula": "GaIrS", "space_group": "Pmn2_1", "property": "surface energy and band edges", "of": {"face": "(0 1 1)", "terminations": ["half a plane of Ga, with S at 0.33 Å beneath it as cut", "half a plane of Ga, with S at 1.07 Å and Ir at 1.80 Å beneath it as cut"]}, "method": {"name": "r²SCAN on a slab, with HSE06 for the band edges that are marked so", "program": "dft", "known_error": "In our tests on ten faces, ionisation energies were on average 0.4 eV off in HSE06 and 0.8 in r²SCAN, and up to 1.1 and 1.7 too low (MgO), and seven faces' affinities 0.3 and 0.4 eV off on average, and up to 0.9 and 1.2; the surface energy is untested."}, "notes": ["The band edges given are the crystal's own.", "The surface stress is rough: in our test on one face of a metal, it went from 0.8 to 1.9 N/m with the mesh and the thickness.", "The cut leaves half of one plane on each side, and a face that ends in a whole plane can have very different values.", "The cut breaks 6.2 Ga–Ir (2.45 to 2.58 Å), 6.2 Ga–S (2.47 Å) and 4.2 Ir–S (2.47 Å) bonds per nm², besides 4.2 Ga–Ga (2.92 Å) contacts, for the two new faces together.", "The slab's two sides differ, so its energy and stress are their means, and any pair of numbers is in the order of the terminations.", "The slab is bare and stoichiometric. A learned potential (PET-OMat) chose its cut and starting positions, from which r²SCAN relaxed it, with its middle held. A reconstruction may have been missed.", "The remaining notes are on the crystal's structure and ground state.", "With spin–orbit coupling a gap in r²SCAN is usually too narrow, so it needn't be nearer the real one than the gap without."], "caution": "Some of these results are doubtful; see the notes after them.", "structure": {"cell": {"a": 2.924, "b": 5.437, "c": 6.151}, "sites": [["Ga", "2a", 0, 0.0778, 0], ["Ir", "2a", 0, 0.2789, 0.3561], ["S", "2a", 0, 0.4225, 0.7376]], "relaxed_in": "r²SCAN", "starting_structure": "a calculated one from the Alexandria database", "slab": {"atoms": 72, "thickness_A": 24.4, "surface_cell": {"a": 5.85, "b": 8.21, "gamma": 90.0}}}, "values": {"mean_surface_energy_J_per_m2": 1.41, "ionisation_energy_eV": [4.94, 5.62], "electron_affinity_eV": [4.1, 4.78], "ionisation_energy_hse06_eV": [4.94, 5.89], "electron_affinity_hse06_eV": [3.68, 4.63], "work_function_eV": [4.25, 4.93], "mean_tensile_surface_stress_averaged_over_directions_N_per_m": 0.2, "outer_atoms_move_out_from_slab_middle_A": [{"Ga": -0.23}, {"Ga": -0.8}]}, "ground_state": {"method": "r²SCAN", "program": "dft", "energy_above_hull_meV_per_atom": 64, "magnetic_order": "none"}, "notes_on_the_results": {"notes": ["Relaxing forms new Ga–Ga bonds of 2.59 Å in place of severed ones.", "It moves Ga atoms by up to 1.3 Å, so the values are of a face that has rearranged, and may no longer end as it was cut.", "The slab has no gap, because its faces have states of their own or charge passes between them. Moments or a larger reconstruction could open a gap and lower the energy.", "The band edges in HSE06 rest on its gap for the crystal, of 1.26 eV. In our tests on eight semiconductors of Ru or Ir, HSE06's gaps were 0.3 eV wider than measured on average, and r²SCAN's were the nearer in six.", "HSE06 was run on a mesh that is coarse for a slab with no gap, so its band edges are less sure.", "The values leave out spin–orbit coupling, which takes the crystal's gap from 0.85 to 0.69 eV, and can move both band edges.", "Another cut of this face gives 1.49 J/m², as the mean of its two sides.", "Another cut of this face gives 1.29 J/m², as the mean of its two sides.", "The remaining notes are on the crystal's structure and ground state.", "At its size, the gap in r²SCAN is typically 20 to 40% too narrow, by our tests, and can be under half the real one."]}, "run_times": {"this_property": ["The learned potential PET-OMat, first guess at the structure, which DFT may not use (6 atoms): 6 s on 4 vCPUs (AMD EPYC).", "The learned potential PET-OMat, screening and relaxations of candidate slabs, 4 runs (at most 128 atoms): from 26 s (1 face) to 2.8 min (14 faces) on 16 vCPUs, summing to 5.0 min.", "r²SCAN relaxation in a fixed cell, 13 runs (cell with vacuum): from 23 s (24 atoms, 32 k-points, 6 steps) to 4.6 min (72 atoms, 35 k-points, 6 steps) on 16 vCPUs (Intel Xeon), summing to 22 min.", "r²SCAN single point, 21 runs: from 12 s (6 atoms, 2,090 k-points) to 9.8 min (72 atoms, 70 k-points, cell with vacuum) on 16 vCPUs, summing to 38 min.", "r²SCAN single point, 10 runs: from 10 s (6 atoms, 350 k-points) to 55 s (24 atoms, 50 k-points, cell with vacuum) on 4 vCPUs (Intel Xeon), summing to 4.3 min.", "r²SCAN single point with band energies, 2 runs (cell with vacuum): 36 s (42 atoms, 25 k-points, bands at 16 k-points) and 37 s (24 atoms, 50 k-points, bands at 34 k-points) on 16 vCPUs (Intel Xeon).", "r²SCAN single point with band energies, 2 runs (6 atoms, bands at 1 k-point): 5 s (225 k-points) and 6 s (250 k-points) on 4 vCPUs (Intel Xeon).", "HSE06 single point with band energies (6 atoms, 225 k-points, bands at 8 k-points): 25 s on 16 vCPUs (Intel Xeon).", "HSE06 single point (6 atoms, 225 k-points): 46 s on 16 vCPUs (AMD EPYC).", "HSE06 single point, 5 runs (cell with vacuum): from 39 s (18 atoms, 18 k-points) to 7.0 min (48 atoms, 12 k-points) on 16 vCPUs (Intel Xeon), summing to 15 min.", "Together these used 22 vCPU-hours.", "These runs were for 6 cuts of its faces together."]}}